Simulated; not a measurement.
{"formula": "KMnSnI5", "space_group": "C2/c", "property": "magnetic ordering temperature, exchange couplings and magnons", "method": {"name": "r²SCAN+U+rVV10 (U = 1.7 eV on Mn) fit to collinear orders' energies, with a classical Monte Carlo", "program": "The DFT code and UppASD 6.0.2", "known_error": "On oxides and fluorides with a U it was mostly too low, and came within a quarter of the measured ordering temperature for 7 of 9 in our first test but only 1 of 11 in a second, where it gave 0.1 to 2 times the measured one, and it was far too high for a ferromagnetic iodide."}, "notes": ["These values belong to the calculated collinear order, which may well not be the real one, and another order would have others.", "The couplings are from the energies of collinear orders, with the relaxed crystal held. 12 runs were made, in cells of up to 32 atoms. The k-meshes have 8 to 16 points.", "The Curie–Weiss temperature is much rougher than an ordering temperature, and can have the wrong sign where couplings compete.", "With the same couplings, quantum spins S would have mean-field and Curie–Weiss temperatures (S + 1)/S times as large as these classical ones.", "With a U the couplings and magnons may still be too strong. Classical spins order too low, which can hide that in the temperature.", "The values leave out spin–orbit coupling.", "The remaining notes are on the crystal's structure and ground state.", "In our tests on five chlorides and bromides, the gap in r²SCAN with a U was up to 1.5 eV too narrow.", "With spin–orbit coupling a gap in r²SCAN+U+rVV10 is usually too narrow, so it needn't be nearer the real one than the gap without.", "r²SCAN+U+rVV10 can choose the wrong magnetic order, or give one to a crystal that really has none."], "caution": "Some of these results are doubtful; see the notes after them.", "values": {"neel_temperature_K": null}, "structure": {"cell": {"a": 10.123, "b": 13.364, "c": 11.092, "beta": 113.36}, "sites": [["K", "4e", 0, 0.3591, 0.25], ["Mn", "4e", 0, 0.6828, 0.25], ["Sn", "4a", 0, 0, 0], ["I", "4e", 0, 0.099, 0.25], ["I", "8f", 0.1372, 0.209, 0.6283], ["I", "8f", 0.1774, 0.4332, 0.9532]], "relaxed_in": "r²SCAN+U+rVV10 (U = 1.7 eV on Mn)", "starting_structure": "a calculated one from the Alexandria database"}, "ground_state": {"method": "r²SCAN+U+rVV10", "program": "dft", "energy_above_hull_meV_per_atom": 58, "magnetic_order": "antiferromagnetic"}, "notes_on_the_results": {"notes": ["The fit is too poor for any of the figures below to be given as a value. Such a misfit comes from couplings of more than two spins, from orbitals that are filled differently in different orders, or from longer couplings than could be fitted.", "They are fitted to E = −Σ J e·e over pairs of unit vectors, so a positive J favours parallel spins. There are 4 couplings, out to 9.0 Å, which take in those of longer bonds. Of the couplings, 3 are too small to tell from none, and taken as none. The fit misses the energies by 0.48 meV per spin, where those energies span 2.1 meV per spin. The spins are Mn 5.0 μB, by the orders' net moments.", "The chief couplings in meV, each with the first atom's number of such neighbours and how their spins lie: Mn–Mn −0.74 (2 at 7.39 Å, opposed).", "All of one atom's couplings add up to: Mn +1.48 meV. In such a sum each counts as positive where it favours this order. In the model, parallel spins lie 1.5 meV per spin above this order, with the structure held.", "In the model this order is stable against every small turn, so no spiral, canting or other order lies lower.", "In a classical Monte Carlo (UppASD) it orders at 0.18 K, against 5.7 K in mean field. Its couplings of over a twentieth of the strongest join the spins only into chains. The Monte Carlo's figure then rests on what little holds the order together, and on the shape of the sample that was simulated, so it isn't given as a value. Whether and where the real crystal orders would also depend on quantum fluctuations and on the anisotropy, which is left out. The Curie–Weiss temperature is −5.7 K for these classical spins.", "Magnons, by UppASD's linear spin-wave theory without anisotropy: their band is 0.59 meV wide, and long waves travel at 0.50 km/s in the fastest direction. The long waves' speed in the slowest direction couldn't be settled."]}, "run_times": {"this_property": ["r²SCAN+U+rVV10 single point, 12 runs (spin-polarised): from 6 s (16 atoms, 16 k-points) to 24 s (32 atoms, 8 k-points) on 16 vCPUs, summing to 2.6 min.", "UppASD, classical Heisenberg Monte Carlo temperature scan with the model's ground state and spin waves (2 spins and 2 couplings per cell, supercells of some thousands of spins): 31 s on 16 vCPUs (AMD EPYC).", "Together these used 50 vCPU-minutes."]}}